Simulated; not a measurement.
{"formula": "EuI2", "space_group": "P2_1/c", "property": "electronic permittivity and Born charges", "method": {"name": "HSE06 perturbation theory, with the ions held, on the structure from r²SCAN+rVV10, in its magnetic order", "program": "dft", "known_error": "In our tests of HSE06 on 15 magnetic insulators, beside four in which it gave no value or didn't finish, the electronic permittivity was typically 6% from the measured one, and no crystal's mean error was much over 10%, except in two compounds of Eu, whose values were 20 and 51% too high."}, "notes": ["The indices and the reflectance, at normal incidence, hold well below the gap and above the vibrations, and the polarisability is by Clausius and Mossotti's relation. A single permittivity is a mean over directions, and the single index and the reflectance follow from the mean electronic permittivity. The principal indices are listed lowest first, and the birefringence is their spread.", "Tensors have x along a and y in the plane of a and b, and a Born tensor is that of the atom at its site's listed position, with a row for each direction of the field. An element's sites are numbered in the structure's order.", "The structure's stability wasn't tested in HSE06.", "The values leave out spin–orbit coupling.", "The remaining notes are on the crystal's structure and ground state.", "r²SCAN can make the volume of a compound of divalent Eu 5% too small.", "r²SCAN puts europium's filled 4f states too high, so the real gap may be much wider than r²SCAN's.", "With spin–orbit coupling a gap in r²SCAN+rVV10 is usually too narrow, so it needn't be nearer the real one than the gap without.", "r²SCAN+rVV10 can choose the wrong magnetic order, or give one to a crystal that really has none."], "caution": "Some of these results are doubtful; see the notes after them.", "values": {"electronic_permittivity": 4.1, "refractive_index": 2.02, "principal_refractive_indices": [1.997, 2.034, 2.041], "birefringence": 0.044, "reflectance_below_the_gap": 0.115, "electronic_polarisability_Å3_per_formula_unit": 14.5, "electronic_permittivity_tensor": [[4.06, 0, 0.07], [0, 4.17, 0], [0.07, 0, 4.07]], "born_charges_e": [{"site": "Eu", "mean": 2.55, "tensor": [[2.49, 0.11, 0.08], [-0.07, 2.68, -0.01], [0.07, -0.16, 2.48]]}, {"site": "I1", "mean": -1.27, "tensor": [[-1.01, 0, -0.02], [0, -1.46, 0.19], [-0.02, 0.23, -1.32]]}, {"site": "I2", "mean": -1.28, "tensor": [[-1.48, 0.46, -0.06], [0.5, -1.22, -0.27], [-0.05, -0.24, -1.16]]}]}, "structure": {"cell": {"a": 7.501, "b": 8.219, "c": 7.823, "beta": 97.83}, "sites": [["Eu", "4e", 0.2106, 0.055, 0.3079], ["I", "4e", 0.0816, 0.7266, 0.5033], ["I", "4e", 0.4008, 0.1072, 0.7172]], "relaxed_in": "r²SCAN+rVV10", "starting_structure": "a measured one from the Crystallography Open Database"}, "ground_state": {"method": "r²SCAN+rVV10", "program": "dft", "energy_above_hull_meV_per_atom": 0, "magnetic_order": "ferromagnetic"}, "notes_on_the_results": {"notes": ["Where the gap without exact exchange is narrow or closed, as it is here, HSE06's electronic permittivity can be far off."]}, "run_times": {"this_property": ["HSE06 single point (12 atoms, 3×3×3 k-mesh, spin-polarised): 2.2 min on 16 vCPUs (Intel Xeon).", "HSE06 DFPT permittivity and Born charges with their ground state (12 atoms, 3×3×3 k-mesh, further k-points of its own for the field's response, spin-polarised): 48 min on 32 vCPUs (Intel Xeon).", "Together these used 26 vCPU-hours."]}}